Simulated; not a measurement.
{"step": "Si2H6* → SiH3SiH2* + H*", "covered_by": "Si*, 14 in the cell, or 14.4 a nm²", "face": "CsCl-type RuSi(110)", "about": "Part of a network of reactions for the thermal atomic layer deposition of RuSi on itself. The slab was cut from the crystal at rev-vdW-DF2's lattice (a = 2.931 Å), and is 6.3 Å thick, with its lowest 50% of atoms held and Ru and Si outermost. In rev-vdW-DF2 it had the lowest surface energy of 8 endings of 5 low-index faces that aren't polar, each in its smallest cell, at chemical potentials midway between those of the film's equilibria with its two neighbouring solids. In rev-vdW-DF2's tests of this slab with Cl, CO and an adatom, a finer k-mesh than the energies' moved an energy of adsorption by up to 0.03 eV (1.5%), a wider cell (where the site was the same) by 0.02 eV (1.1%), and more held layers by 0.04 eV (2.2%), where the percentages are of those energies' mean size. The film is taken to be this form of the crystal, though it may grow in another, or be amorphous.", "method": "Plane-wave PAW DFT in our DFT code. rev-vdW-DF2 made the structures and vibrations, from starts that learned potentials proposed, and r²SCAN+rVV10, optB88-vdW and RPBE are single points on those structures. optB88-vdW is close kin to rev-vdW-DF2, so their agreement shows little. RPBE has no dispersion, so it binds large fragments too weakly, to the slab and to each other. A star marks what is adsorbed. Energies are electronic, with no zero-point energy unless they say so. PET-MAD ran with D3 dispersion. The slab is Ru32Si32, with its lowest 32 atoms held, in a cell of 0.97 nm² by 27.5 Å, with a dipole correction. Its k-mesh is 2×2 shifted for structures and 3×3 for energies, which are extrapolated from a Gaussian smearing of 0.2 eV. Each energy had a search for lower electronic states. rev-vdW-DF2's also tested for a magnet, and the other methods have spin only where it found one. In a bond or a structure the slab's atoms are marked (s) and the layer's (l), and z is from the slab's highest atom under the layer alone. Atoms count as bonded within 1.22 times the sum of their covalent radii plus 0.1 Å, and hollows of different stacking aren't told apart. Wavenumbers are with the slab held still, so by the reduced mass the stretch of a bond to one of its atoms is too low, by up to about half where that atom is much the lighter. The layer is held still too, so the stretch of a heavy atom's bond to one of its light atoms can be several times too low. The layer serves as the surface. Its atoms stay near their places in the lowest arrangement found in which all touch the slab, and none of the slab's moves by over about 1.8 Å. Each energy is taken against that layer alone. Whatever the equation names is added to the whole layer. Whether such a layer would form, or last at a process's temperature, isn't tested here. Each reactant and product is at its lowest found, in a cell of its own with the whole layer. But Si2H6* was sought by landing the free molecule, so a lower form may lie behind a barrier. A path may pass through such a form, and the values still count from the given one.", "the_layer_alone_in_rev-vdW-DF2": {"copies_by_their_bonds": {"Si to 1 Ru and 1 Si": 10, "Si to 2 Ru and 1 Si": 4}, "contacts_of_bonding_length_between_copies": {"Si–Si": 22}}, "search": "The learned potential PET-MAD began 18 scans and 40 guesses with the bonds half made, and refined the lowest. DFT tried 3 of its lowest paths, and a lower one may exist. Moves between sites are taken to be faster than the step.", "known_errors": ["Against 15 barriers of small molecules on Ru, Rh, Ir and NiAl, derived from measurements (three are those of functionals that match molecular beams, one of them RPBE), the mean absolute error was 0.41 eV (46% of the mean size) in rev-vdW-DF2, 0.50 (55%) in r²SCAN+rVV10, 0.35 (39%) in optB88-vdW and 0.16 (18%) in RPBE. On average rev-vdW-DF2 put the 7 from the gas 0.56 eV (77%) too low, the 5 splittings on the surface 0.29 eV (31%) too low and the 3 recombinations 0.28 eV (22%) too high. In rev-vdW-DF2, 29 differences between them of over 0.2 eV (0.87 on average) were 58% off, and 86% had the right sign. So rev-vdW-DF2 missed our pass mark (0.2 eV and 25%, with differences under 50% off and 85% right in sign). RPBE met it. Trends between faces are barely tested. No measured case had a halogen, a precursor or a large ligand, or was on Mo or a silicide.", "That check is of clean faces. Among spectators only two values were checked, water's binding among O on Ru and CO's barrier to burning among O on Rh (with 0.44 of a layer, against the measured 0.5), and the mean absolute error was 0.18 eV (20% of the mean size) in rev-vdW-DF2, 0.33 (37%) in r²SCAN+rVV10, 0.18 (21%) in optB88-vdW and 0.27 (30%) in RPBE. These are too few for a pass.", "A lower arrangement may exist. A fragment that is no step's reactant has seldom had such a start.", "Of 161 random states and tops on covered faces, a search twice as long from another seed found one lower by over 0.1 eV for 29 (18%), by 1.12 eV at most, and only a higher one for 25. It found one for 1 of the 2 that had none.", "In 14 random cases with no spin in the narrower cells, VASP's r²SCAN+rVV10 gave the saddles' heights over their two ends within 0.008 eV of this program's on average (1.0% of their mean size), and 0.04 eV at worst."], "outcome": "The top is a saddle that was converged on DFT's forces, with a negative curvature along its mode. DFT relaxations from its two sides gave the structures before and after it. Those could stop at 0.05 eV/Å, so either may be a shelf and no true minimum.", "top_above_the_reactants_eV": {"covered": {"rev-vdW-DF2": 0.67, "r²SCAN+rVV10": 0.67, "optB88-vdW": 0.71, "RPBE": 0.83, "range": "0.16 eV, 22% of their mean size (0.04 eV without RPBE)"}, "clean": {"rev-vdW-DF2": 0.52, "r²SCAN+rVV10": 0.6, "optB88-vdW": 0.53, "RPBE": 0.57}}, "top_above_the_free_molecule_eV": {"covered": {"rev-vdW-DF2": 0.3, "r²SCAN+rVV10": 0.32, "optB88-vdW": 0.25, "RPBE": 1.03, "range": "0.78 eV, 164% of their mean size (0.07 eV without RPBE)", "signs": "agree"}, "clean": {"rev-vdW-DF2": -2.32, "r²SCAN+rVV10": -2.54, "optB88-vdW": -2.01, "RPBE": -1.2}}, "top_above_the_products_eV": {"covered": {"rev-vdW-DF2": 1.13, "r²SCAN+rVV10": 1.08, "optB88-vdW": 1.31, "RPBE": 1.28, "range": "0.23 eV, 19% of their mean size (0.23 eV without RPBE)"}, "clean": {"rev-vdW-DF2": 0.4, "r²SCAN+rVV10": 0.42, "optB88-vdW": 0.43, "RPBE": 0.43}}, "reaction_energy_eV": {"covered": {"rev-vdW-DF2": -0.46, "r²SCAN+rVV10": -0.41, "optB88-vdW": -0.6, "RPBE": -0.45, "range": "0.19 eV, 40% of their mean size (0.19 eV without RPBE)", "signs": "agree"}}, "rise_of_the_top_from_the_clean_face_eV": {"rev-vdW-DF2": 2.62, "r²SCAN+rVV10": 2.85, "optB88-vdW": 2.26, "RPBE": 2.23, "range": "0.62 eV, 25% of their mean size (0.59 eV without RPBE)", "signs": "agree"}, "rates": {"about": "By transition-state theory, at kT/h over the highest in free energy of the top and the two sides, with no tunnelling, diffusion or count of equivalent paths. Where two fragments meet, a constant is per site, and is to be multiplied by both coverages. The adsorbate's atoms vibrate harmonically on a rigid slab, with imaginary modes and those under 50 cm⁻¹ raised to that, which understates the entropy of what is loosely bound. They leave out the layer's own vibrations and the entropy of its arrangements.", "°C": [200, 300, 400], "forward": {"rev-vdW-DF2_zero_point_change_to_the_top_eV": -0.07, "rev-vdW-DF2_prefactor_over_the_top_at_300_°C_per_s": "5.7e+11", "log10_rate_constant_per_s": {"rev-vdW-DF2": [5.3, 6.5, 7.3], "r²SCAN+rVV10": [5.4, 6.5, 7.3], "optB88-vdW": [4.9, 6.1, 7.0], "RPBE": [3.7, 5.1, 6.1], "range": [1.7, 1.4, 1.2], "range_without_RPBE": [0.5, 0.4, 0.3]}}, "backward": {"rev-vdW-DF2_zero_point_change_to_the_top_eV": -0.06, "rev-vdW-DF2_prefactor_over_the_top_at_300_°C_per_s": "5.7e+12", "log10_rate_constant_per_s": {"rev-vdW-DF2": [1.3, 3.3, 4.7], "r²SCAN+rVV10": [1.9, 3.8, 5.1], "optB88-vdW": [-0.6, 1.7, 3.4], "RPBE": [-0.3, 2.0, 3.7], "range": [2.5, 2.1, 1.7], "range_without_RPBE": [2.5, 2.1, 1.7]}}, "from_the_gas": {"about": "Of an ideal gas that is trapped at every collision, and then either leaves or takes this step, on 15 sites a nm².", "collisions_per_site_and_s_at_10_Pa": [10000.0, 9300.0, 8600.0], "log10_chance_per_collision": {"rev-vdW-DF2": [-6.3, -5.7, -5.2], "r²SCAN+rVV10": [-6.5, -5.9, -5.4], "optB88-vdW": [-5.8, -5.3, -4.9], "RPBE": [-14.1, -12.1, -10.7], "range": [8.3, 6.8, 5.8], "range_without_RPBE": [0.7, 0.6, 0.5]}}}, "in_rev-vdW-DF2": {"apart": {"Si2H6*": "no bond to the slab", "H*": "H to 1 Si", "SiH3SiH2*": "Si to 1 Si"}, "along_the_path": {"before": {"eV_against_the_top_on_the_structures_mesh": -0.71, "parting_Si1–H3_Å": 1.5, "bonded": "no bond to the slab"}, "top": {"eV_against_the_top_on_the_structures_mesh": 0.0, "parting_Si1–H3_Å": 1.63, "bonded": "Si to 1 Si; H to 1 Si"}, "after": {"eV_against_the_top_on_the_structures_mesh": -0.86, "parting_Si1–H3_Å": 3.71, "bonded": "Si to 1 Si; H to 1 Si"}}, "at_the_top": {"bonds_to_the_slab_Å": {"Si1–Si(l)": [2.8], "H3–Si(l)": [1.89]}, "own_bonds_Å": {"Si1–H2": 1.5, "Si1–H3": 1.63, "Si1–H4": 1.5, "Si1–Si5": 2.36, "Si5–H6": 1.5, "Si5–H7": 1.49, "Si5–H8": 1.5}, "bader_charge_e": -0.15, "bader_charges_e": {"Si1": 1.65, "H2": -0.63, "H3": -0.56, "H4": -0.63, "Si5": 1.97, "H6": -0.64, "H7": -0.65, "H8": -0.65}, "work_function_eV": {"the_layer_alone": 4.31, "with_it": 4.22}, "wavenumbers_cm-1": "225i 34 56 65 110 172 294 377 406 430 537 594 746 816 853 863 905 911 1198 2082 2106 2128 2144 2156", "structure_Å": "Si1 0.00 0.00 4.95; H2 1.40 -0.36 5.37; H3 -0.03 -0.85 3.56; H4 -0.99 -0.85 5.69; Si5 -0.38 2.21 5.67; H6 -0.26 2.23 7.16; H7 -1.76 2.66 5.30; H8 0.62 3.16 5.10; Si(l) -0.27 0.97 2.34; Si(l) 0.25 -1.90 2.02"}}, "notes": ["Si2H6* is bound differently on the clean face (Si to 2 Ru (×2); H to 1 Ru (×2)), so the two faces' values are of unlike states.", "Si2H6* is taken as it lands from the gas, with no full bond from its Si to the slab. A form with one may be much lower, and may be the one in which it lands on another face.", "The two faces' tops are bound in unlike ways, so their difference includes a change of path.", "In RPBE the reactant lies above the free molecule at this structure, so barriers and rates from that state mean little there."], "doubts": ["Some of these results are doubtful; see the notes after them."], "notes_on_the_results": {"doubts": ["On PET-MAD 32 of 40 starts of Si2H6* on the clean face broke up, so it may split as it lands. Its state is only the lowest that stayed whole.", "H* moves distant atoms of the slab or the layer by up to 1.03 Å, so its energy may include a change of the face itself.", "SiH3SiH2* moves an atom of the slab or the layer by 0.82 Å, so it doesn't simply lie on the face as that was cut.", "SiH3SiH2* on the clean face is 0.63 eV higher in rev-vdW-DF2 in the lowest pose found with no bond past the usual limit.", "In rev-vdW-DF2 1 of 6 starts of SiH3SiH2* on the clean face didn't stay as they were. The lowest of those became SiH2SiH2* + H*, 0.37 eV above the given state, which may be short-lived."]}, "run_times": ["a search for a fragment's layers with the learned potential PET-MAD (84 atoms): 1,604 s on 16 vCPUs (AMD EPYC).", "anneals by molecular dynamics, and relaxations with a learned potential, and not DFT (78 atoms): 102 s on one shared H100.", "relaxations with a learned potential, and not DFT (78 atoms): 2 s on one shared H100.", "rev-vdW-DF2 relaxation of a slab in our DFT code, 5 runs (78 atoms): 45 to 91 s each on 16 vCPUs (AMD EPYC).", "rev-vdW-DF2 single point on a slab in our DFT code, with a search for lower electronic states, 4 runs (78 to 86 atoms): 35 to 256 s each on 16 vCPUs (AMD EPYC, Intel Xeon).", "a search for a fragment's poses with the learned potential PET-MAD (86 atoms): 176 s on 16 vCPUs (Intel Xeon).", "a search for a step's saddles with the learned potential PET-MAD (86 atoms): 503 s on 16 vCPUs (Intel Xeon).", "rev-vdW-DF2 search for a saddle and its ends in our DFT code, with the learned potential PET-MAD choosing the steps (86 atoms): 1,813 s on 16 vCPUs (Intel Xeon).", "r²SCAN+rVV10 single point on a slab in our DFT code, with a search for lower electronic states, 2 runs (78 to 86 atoms): 134 to 179 s each on 16 vCPUs (Intel Xeon).", "optB88-vdW single point on a slab in our DFT code, with a search for lower electronic states, 2 runs (78 to 86 atoms): 30 to 73 s each on 16 vCPUs (AMD EPYC, Intel Xeon).", "RPBE single point on a slab in our DFT code, with a search for lower electronic states, 2 runs (78 to 86 atoms): 29 to 50 s each on 16 vCPUs (AMD EPYC, Intel Xeon).", "rev-vdW-DF2 force constants of an adsorbate by finite differences in our DFT code, 2 runs (86 atoms): 210 to 234 s each on 16 vCPUs (AMD EPYC)."]}